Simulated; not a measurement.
{"formula": "ScAlB4", "space_group": "Cmmm", "property": "optical response and colour of a metal", "method": {"name": "r²SCAN", "program": "dft", "known_error": "In our tests on 21 metals, its reflectance near 633 nm missed the measured one by 4 percentage points in the median, but by 19 to 28 in copper, TiN and AuAl₂, and in an earlier test by 38 in VN."}, "notes": ["The spectrum is that of independent particles, without local fields or spin–orbit coupling. The free electrons' damping isn't calculated, but taken as 0.1 eV. The transitions between bands are smeared by 0.1 eV, and their lifetimes, which would smooth peaks and dips, are left out.", "A reflectance is a flat surface's at normal incidence, and the colour is that of its mirror reflection in daylight. They and ε are means over polarisations. The film is free-standing and has that mean ε, and the sunlight is AM1.5G. The sphere is far smaller than the wavelength, and a value for a range is a mean over photon energy.", "The lowest plasmon is taken as the first energy at which ε₁ rises through zero with an ε₂ under 2, or under 5 if that zero is sharp. The strongest peak of energy loss can lie far higher. Over 8 eV ε₁ often grazes zero, so the plasmon can be many eV wide, and another zero could have counted. Its energy hasn't been tested against measurement."], "structure": {"cell": {"a": 7.198, "b": 9.147, "c": 3.405}, "sites": [["Sc", "4i", 0, 0.2003, 0], ["Al", "4g", 0.3187, 0, 0], ["B", "4h", 0.1195, 0, 0.5], ["B", "4j", 0, 0.4053, 0.5], ["B", "8q", 0.224, 0.3395, 0.5]], "relaxed_in": "r²SCAN", "starting_structure": "a calculated one, made by putting other elements into a structure from the Materials Project or the Crystallography Open Database and relaxing it with the learned potential PET-OMat"}, "values": {"unscreened_plasma_energy_of_free_electrons_eV": 4.31, "least_unscreened_plasma_energy_over_polarisations_eV": 3.33, "polarisation_of_plasmon_and_onset": "along c", "lowest_plasmon_eV": 20.36, "interband_onset_eV": null, "reflectance_percent": {"450 nm": 44, "550 nm": 45, "633 nm": 50, "650 nm": 51}, "permittivity_at_633_nm": {"ε1": 1.4, "ε2": 13}, "interband_ε2": {"0.5 eV": 66, "0.75 eV": 33, "1 eV": 20, "1.25 eV": 15, "1.5 eV": 15, "2 eV": 12, "3 eV": 12, "5 eV": 9.5}, "colour_CIELAB": {"L*": 74, "a*": 3, "b*": 2, "C*": 4}, "sunlight_absorbed_by_an_opaque_piece_percent": 47, "daylight_through_a_10_nm_film_percent": 36, "width_of_hyperbolic_range_eV": 0.0, "absorption_of_a_small_sphere_in_water_um2_per_um3": {"400 to 700 nm": 16, "700 to 1350 nm": 5.7}, "mean_interband_ε2_from_800_to_2500_nm": 27}, "ground_state": {"method": "r²SCAN", "program": "dft", "energy_above_hull_meV_per_atom": 5, "magnetic_order": "none"}, "notes_on_the_results": {"notes": ["The free electrons' plasma energy is 4.31 eV (3.3 along a, 3.3 along b and 5.8 along c). The plasmon is given for light polarised along c, where the crystal conducts best. That polarisation's ε₁ first rises through zero at 3.86 eV, but with an ε₂ of 6.5 that is too damped to count as a plasmon. The lowest zero that is sharp, or has little loss, is the plasmon at 20.36 eV.", "For light polarised along c, the ε₂ of the transitions between bands is already over 1 at 0.3 eV, the lowest energy that is looked at, so no onset is given. A clear window, in which it stays under 1 just above the plasmon, is looked for only where the plasmon lies under 5 eV.", "At 633 nm, by axis, ε is 8.7 + 15i along a, 5.6 + 12i along b and −10 + 11i along c. Depending on the polarisation, it reflects 43% along a, 40% along b and 67% along c, a contrast of 27 points.", "The absorption of a small sphere of it in water has no strong, clear peak between 0.5 and 5 eV, but rises to 43 μm² per μm³ by 5 eV. The sphere's plasmon needs ε₁ near −3.5 and a small ε₂.", "From 4.84 eV to 8 eV, the highest that is looked at, ε₁ is negative for one polarisation and positive for another, and that is the widest of several such stretches. But to count as hyperbolic it has to be larger in size than ε₂ in both, and no such range is 0.05 eV wide. Within that stretch it comes nearest at 6.44 eV, where ε is −1.7 + 7.3i along a, 0.06 + 7.3i along b and 2.6 + 8.0i along c."]}, "run_times": {"this_property": ["r²SCAN single point with independent-particle optics (12 atoms, 504 k-points, 252-point k-mesh for the optics, 77 bands, k·p interpolation between the k-points): 52 s on 4 vCPUs (AMD EPYC)."]}}